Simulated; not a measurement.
{"formula": "La3Ru2Pd", "space_group": "P4/mmm", "property": "electric field gradients and quadrupole couplings", "method": {"name": "r²SCAN", "program": "our DFT code", "known_error": "In our tests on 74 crystals, 83 quadrupole couplings of various elements lay typically 10% from the measured ones, and within 25% four times in five, though small ones can be far off."}, "notes": ["The gradients are for atoms at rest. Vzz is the tensor's principal value of largest size. A coupling is the size of eQVzz/h, for the isotope's tabulated quadrupole moment Q (Stone, IAEA, INDC(NDS)-0833, 2021). A site's number counts its element's sites in the structure's order.", "The gradient at Pd is what is left of large parts that cancel. In our repeats of gradients over 0.3 × 10²¹ V/m² that passed our other checks, our DFT code's and VASP's sizes differed by over a quarter at 3 of 36 sites of Pd and 12 of 55 of Pt."], "caution": "Some of these results are doubtful; see the notes after them.", "values": {"sites": {"La1": {"Vzz_1e21_V_per_m2": -6.04, "asymmetry": 0.0, "Vzz_axis": "along c", "isotope": "139La", "quadrupole_coupling_size_MHz": 30.1, "highest_NQR_line_MHz": 6.44}, "La2": {"Vzz_1e21_V_per_m2": -5.55, "asymmetry": 0.0, "Vzz_axis": "along c", "isotope": "139La", "quadrupole_coupling_size_MHz": 27.6, "highest_NQR_line_MHz": 5.92}, "Ru": {"Vzz_1e21_V_per_m2": 1.36, "asymmetry": 0.0, "isotope": "101Ru", "quadrupole_coupling_size_MHz": 15.1, "highest_NQR_line_MHz": 4.52}, "Pd": {"Vzz_1e21_V_per_m2": 0.34, "asymmetry": 0.0, "isotope": "105Pd", "quadrupole_coupling_size_MHz": 5.37, "highest_NQR_line_MHz": 1.61}}}, "structure": {"cell": {"a": 3.511, "c": 11.211}, "sites": [["La", "1a", 0, 0, 0], ["La", "2g", 0, 0, 0.3232], ["Ru", "2h", 0.5, 0.5, 0.1642], ["Pd", "1d", 0.5, 0.5, 0.5]], "relaxed_in": "r²SCAN", "starting_structure": "a calculated one from the Alexandria database"}, "ground_state": {"method": "r²SCAN", "program": "our DFT code", "energy_above_hull_meV_per_atom": 107, "magnetic_order": "none"}, "notes_on_the_results": {"notes": ["At Ru and Pd, a coarser mesh of k-points may change the gradient by up to a quarter, or by 0.04 × 10²¹ V/m² where it is small."]}, "run_times": {"this_property": ["Our DFT code, r²SCAN single point with electric field gradients (6 atoms, 2,890 k-points): 25 s on 16 vCPUs (Intel Xeon).", "Our DFT code, r²SCAN single point with electric field gradients (6 atoms, 1,296 k-points): 11 s on 4 vCPUs (AMD EPYC).", "Together these used 7.4 vCPU-minutes."]}}